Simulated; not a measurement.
{"formula": "Na4Ag3Br8", "space_group": "C2/m", "property": "plasma frequency and Fermi velocity", "method": {"name": "r²SCAN+rVV10", "program": "The DFT code and BoltzTraP2 26.3.1", "known_error": "In our tests on 28 metals, its plasma frequencies missed the measured ones by 13% in the median and were mostly too high, most of all in the magnets Fe and FeSn, at 1.7 and 2.6 times the measured."}, "notes": ["BoltzTraP2 interpolated the bands from 150 irreducible k-points. The sums over the Fermi surface are at 300 K, without spin–orbit coupling. The plasma frequency is Drude's, unscreened. All electrons are taken to have one mean free path λ, which isn't calculated. Correlations that make electrons heavier are left out.", "These are the figures of the magnetic order that is given, and can change much with that order.", "The remaining notes are on the crystal's structure and ground state.", "Without a U, r²SCAN+rVV10 can turn an insulating oxide or halide with moments into a metal.", "r²SCAN+rVV10 can give a metal moments that are too large, or that the real one lacks, and can choose the wrong order."], "caution": "The crystal's structure or ground state is in some doubt; see the notes after the results.", "structure": {"cell": {"a": 11.24, "b": 11.495, "c": 8.053, "beta": 133.76}, "sites": [["Na", "2a", 0, 0, 0], ["Na", "2d", 0, 0.5, 0.5], ["Na", "4e", 0.25, 0.25, 0], ["Ag", "2b", 0, 0.5, 0], ["Ag", "4f", 0.25, 0.25, 0.5], ["Br", "4g", 0, 0.2481, 0], ["Br", "4h", 0, 0.2473, 0.5], ["Br", "4i", 0.2463, 0, 0.5052], ["Br", "4i", 0.2612, 0, 0.0046]], "relaxed_in": "r²SCAN+rVV10", "starting_structure": "a calculated one from the Alexandria database"}, "values": {"plasma_frequency_eV": 1.73, "rms_fermi_velocity_1e5_m_per_s": 2.47, "resistivity_times_mean_free_path_1e-16_ohm_m2": 46.6, "lowest_plasma_frequency_eV": 1.47, "highest_plasma_frequency_eV": 1.99, "resistivity_times_mean_free_path_along_best_axis_1e-16_ohm_m2": 36.0, "resistivity_times_mean_free_path_along_worst_axis_1e-16_ohm_m2": 54.8, "spin_polarisation_of_current_percent": -4}, "ground_state": {"method": "r²SCAN+rVV10", "program": "dft", "energy_above_hull_meV_per_atom": 31, "magnetic_order": "ferromagnetic", "kind_of_order_is_decided_in_this_method": false}, "notes_on_the_results": {"notes": ["The plasma frequency is 1.99 eV along a, 1.69 along b and 1.47 normal to the ab plane, with a root mean square of 1.73.", "The resistivity times λ is 36.0 × 10⁻¹⁶ Ω m² at 2° from a, 54.2 along b and 54.8 at 2° from the normal to the ab plane, with a harmonic mean of 46.6.", "The mean plasma frequency is 1.20 eV for the majority spin and 1.25 eV for the minority spin, which add in squares. In these sums the two spins have 0.12 and 0.34 states per eV and atom, with root-mean-square velocities of 3.33 and 2.08 × 10⁵ m/s. With one relaxation time, the current's spin polarisation is 4%, in favour of the minority spin.", "The remaining notes are on the crystal's structure and ground state.", "The magnetic order is undecided, since the lowest states are too close to rank with confidence."]}, "run_times": {"this_property": ["r²SCAN+rVV10 single point with band energies, 3 runs (15 atoms, 6×6×6 k-mesh, spin-polarised): from 42 s (bands at 63 k-points) to 1.8 min (bands at 320 k-points) on 16 vCPUs (Intel Xeon), summing to 3.4 min.", "BoltzTraP2, band interpolation and Boltzmann transport, 2 runs (15 atoms, 8 bands): 2 s (63 irreducible k-points) and 2 s (150 irreducible k-points) on 4 vCPUs (AMD EPYC).", "Together these used 55 vCPU-minutes."]}}